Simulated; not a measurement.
{"formula": "Sc2SbS", "space_group": "R3m", "property": "orbital make-up of the electronic states", "method": {"name": "r²SCAN, with Löwdin's projections of the states", "program": "our DFT code", "known_error": "In our tests on 61 crystals, our DFT code and VASP agreed within 0.05 eV on a centre and 1 point on a share nine times in ten, but another choice of orbitals often changes a share by 10 to 60% of itself, and typically moves a centre by 0.1 eV, or by 0.3 for an early metal's d and 0.7 for a metal's p."}, "notes": ["Our DFT code projects the states on free atoms' orbitals, made orthogonal by Löwdin's method, and our own script averages over energy, so counts and shares are approximate.", "A shell's centre is the mean energy of the middle 80% of its filled states, over all its element's atoms, and its marks are the means around their 10% and 90% points. Its count includes its share of the bonds, so a formally empty shell has one too.", "Energies are from the Fermi level, and states are counted down to −17 eV. A shell may have gaps between its marks, so its centre is a mean and needn't be a level. Weight in a distant band can pull a mark far out, and the centre too.", "Densities of states are of both spins, and are converged to about 5%, except beside narrow peaks and in dips. Those at the Fermi level are averaged over about 0.1 eV, so beside a steep edge they take in its tail.", "The rest of the states lies in shells that aren't named, such as most elements' outer s, or in no orbital, as between the atoms. Most metals' empty p shells aren't projected on, so their neighbours' counts and shares take in part of that weight.", "The d shell of Sc is wide enough to take in part of the neighbours' states, so its weight in the filled states and at the Fermi level can be too high.", "These states are calculated without spin–orbit coupling, which would split Sb 5p."], "caution": "The crystal's structure or ground state is in some doubt; see the notes after the results.", "values": {"filled_shells": {"Sc 3d": {"electrons_per_atom": 1.9, "centre_eV": -2.47, "lower_mark_eV": -7.5, "upper_mark_eV": -0.2}, "Sb 5s": {"electrons_per_atom": 1.6, "centre_eV": -9.35, "lower_mark_eV": -10.2, "upper_mark_eV": -7.4}, "Sb 5p": {"electrons_per_atom": 3.9, "centre_eV": -2.42, "lower_mark_eV": -4.6, "upper_mark_eV": -0.8}, "S 3p": {"electrons_per_atom": 4.8, "centre_eV": -5.2, "lower_mark_eV": -6.2, "upper_mark_eV": -3.9}}, "states_at_the_fermi_level_per_eV_per_atom": 0.56, "mean_states_per_eV_per_atom_in_ranges_from_the_fermi_level": {"−1.5 to 0 eV": 0.45, "−0.3 to 0 eV": 0.68, "0 to 0.3 eV": 0.53, "0 to 1.5 eV": 0.59}, "shares_at_the_fermi_level_percent": {"Sc 3d": 81, "Sb 5p": 7, "S 3p": 2, "the rest": 10}, "states_at_the_fermi_level_per_eV_per_atom_of_its_element": {"Sc 3d": 0.92, "Sb 5s": 0.006, "Sb 5p": 0.15, "S 3p": 0.041}}, "structure": {"cell": {"a": 3.821, "c": 20.301}, "sites": [["Sc", "3a", 0, 0, 0], ["Sc", "3a", 0, 0, 0.1879], ["Sb", "3a", 0, 0, 0.4268], ["S", "3a", 0, 0, 0.5972]], "relaxed_in": "r²SCAN", "starting_structure": "a calculated one from the Alexandria database"}, "ground_state": {"method": "r²SCAN", "program": "our DFT code", "energy_above_hull_meV_per_atom": 129, "magnetic_order": "none"}, "notes_on_the_results": {"notes": ["Within 1.5 eV of the Fermi level the density of states, per eV and atom and averaged over about 0.1 eV, is highest (1.22) at +1.35 eV. Within 1.5 eV of the Fermi level it is lowest (0.054) at +0.65 eV.", "The remaining notes are on the crystal's structure and ground state.", "The crystal lies 129 meV per atom above another structure of this formula, one from OQMD in space group Pnma."]}, "run_times": {"this_property": ["Our DFT code, r²SCAN single point with density of states (4 atoms, 11×11×11 k-mesh, 20×20×20 k-mesh for the density of states): 30 s on 16 vCPUs (Intel Xeon)."]}}